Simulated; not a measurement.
{"formula": "Sr3MgGa", "space_group": "Cmcm", "property": "relaxed structure and formation energy", "method": {"name": "r²SCAN", "program": "dft", "known_error": "On alloys and other crystals with few anions or none in our tests, it missed measured formation enthalpies by 0.05 eV per atom and volumes by 1.5% on average. Its competing phases and elements may have used any of our builds. Put on one zero, their energies agreed within 0.13 meV per atom in nine of ten, but about one magnetic run in fifty ended in another state."}, "notes": ["A learned potential took the relaxation's first steps, and DFT finished it. No distortion of lower symmetry was looked for, except any that an order of spins or orbitals brings, so the crystal may be unstable against one.", "The hull is built from a list of measured and predicted phases of these elements, in the same method. Most of those were relaxed by a learned potential and then loosely by DFT, which in a few left the potential's cell as it was.", "The states at the Fermi level are averaged over about 0.1 eV.", "A label such as Sr1 counts that element's sites, in the structure's order.", "The formation energy is relative to fcc Sr (ferromagnetic in r²SCAN, unlike the real metal; the moments lower that metal by about 8 meV per Sr atom), hcp Mg and α-Ga.", "Our list of phases has no other structure of this formula, so none was compared."], "values": {"formation_energy_eV_per_atom": -0.175, "energy_above_hull_meV_per_atom": 65, "cohesive_energy_eV_per_atom": 2.16, "band_gap_eV": 0.0, "states_at_fermi_level_per_eV_per_atom": 0.69, "unenhanced_sommerfeld_coefficient_mJ_per_K2_per_mol_of_atoms": 1.62, "density_g_per_cm3": 3.22, "volume_Å3_per_atom": 36.76, "magnetic_order": "none", "dimensions_of_bonding": 3, "is_polar": false, "nearest_neighbours_Å": {"Sr–Ga": 3.45, "Sr–Mg": 3.47}, "neighbours": {"Sr1": "2 Ga at 3.45 Å, 2 Mg at 3.47 Å and 9 Sr (1 at 3.91, 4 at 4.05 and 4 at 4.43 Å)", "Sr2": "4 Mg at 3.47 Å, 4 Ga at 3.49 Å and 6 Sr (1 at 3.91, 1 at 3.92 and 4 at 4.05 Å)", "Sr3": "2 Ga at 3.45 Å, 2 Mg at 3.47 Å and 9 Sr at 3.92 to 4.43 Å", "Mg": "8 Sr at 3.47 Å", "Ga": "8 Sr (4 at 3.45 and 4 at 3.49 Å)"}, "shortest_distances_of_other_pairs_Å": {"Mg–Ga": 3.95}, "lowest_mixture_of_other_formulas": [{"formula": "Sr8Ga7", "space_group": "P2_13", "share_of_atoms": 0.429, "formation_energy_eV_per_atom": -0.481, "structure_is_from": "the Materials Project"}, {"formula": "SrMg2", "space_group": "P6_3/mmc", "share_of_atoms": 0.3, "formation_energy_eV_per_atom": -0.111, "structure_is_from": "the Materials Project"}, {"formula": "Sr", "share_of_atoms": 0.271}], "energy_above_that_mixture_meV_per_atom": 65}, "structure": {"cell": {"a": 5.731, "b": 22.403, "c": 5.727}, "sites": [["Sr", "4c", 0, 0.0755, 0.25], ["Sr", "4c", 0, 0.2498, 0.25], ["Sr", "4c", 0, 0.4247, 0.25], ["Mg", "4c", 0, 0.6627, 0.25], ["Ga", "4c", 0, 0.839, 0.25]], "relaxed_in": "r²SCAN", "before_relaxation": {"source": "a calculated one from the Alexandria database", "space_group": "Cmcm", "cell": {"a": 5.753, "b": 22.252, "c": 5.739}, "sites": [["Sr", "4c", 0, 0.0737, 0.25], ["Sr", "4c", 0, 0.2496, 0.25], ["Sr", "4c", 0, 0.4262, 0.25], ["Mg", "4c", 0, 0.6616, 0.25], ["Ga", "4c", 0, 0.8405, 0.25]]}}, "notes_on_the_results": {"notes": ["No moments survive from a start with parallel spins. The first, coarse run had moments, which died in the relaxation."]}, "run_times": {"relaxation_and_ground_state": ["The learned potential PET-MAD, first guess at the structure, which DFT may not use (10 atoms): 13 s on 4 vCPUs (AMD EPYC).", "r²SCAN single point, 3 runs (10 atoms): from 12 s (100 k-points, light settings) to 34 s (32 k-points, spin-polarised) on 4 vCPUs (AMD EPYC), summing to 71 s.", "r²SCAN relaxation, 3 runs (10 atoms): from 15 s (280 k-points, 3 steps) to 41 s (100 k-points, spin-polarised, 5 steps) on 16 vCPUs (AMD EPYC), summing to 81 s.", "r²SCAN single point with band energies (10 atoms, 128 k-points, bands at 102 k-points): 13 s on 16 vCPUs (AMD EPYC).", "Together these used 31 vCPU-minutes."]}}